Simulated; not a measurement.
{"material": "amorphous AlNbO₄ on InAs", "family": "amorphous insulators on silicon, germanium and other cubic channels", "design": {"channel": "InAs", "host": "Al", "guest": "Nb", "share": 0.5, "nitrogen": 0}, "what": "one periodic stack of amorphous AlNbO₄ and InAs(001), with two interfaces", "formula": "Al27In48Nb27As40O120", "method": "A stack is periodic, with two abrupt interfaces on InAs(001), and has no native oxide, interlayer, hydrogen or fixed charge. Both of the channel's faces end in In. The insulator has just enough extra anions to take the electrons of the faces' cut bonds. The insulator was melted and quenched between the faces by the learned potential PET-MAD, with every mass set to 25 u, under restraints that keep the channel whole, its back bonds free of anions, the anions apart and the film unpolarised. Then r²SCAN relaxed it for up to about eight steps at one k-point, with the channel's inner planes held, and lined up the two sides by the potentials at their atoms. The insulator's edges are medians over 6 cells of the glass alone, which PET-MAD quenched and r²SCAN relaxed. They are from PBE0 with 1/ε∞ of exact exchange, in one snapshot of PET-MAD's zero-point and 300 K vibrations. The channel's edges are HSE06's at r²SCAN's lattice, with the valence edge raised as spin–orbit coupling raises r²SCAN's. The code is our DFT code, but for the channel's lattice and spin–orbit shift and the glass's ε∞, which are VASP's.", "check_against_measurements": {"summary": "This method failed its check, against internal photoemission from one group on 12 channels and photoemission from seven groups on silicon. Between channels, a change in the insulator's conduction edge over the channel's valence edge was 0.68 eV off (root mean square), where 0.5 was allowed and predicting no change gives 0.70. A change of insulator was 0.69 eV off for electrons, against 0.64, and 0.87 for holes, against 0.92. Without silica, both were about twice as far off as predicting no change. Against internal photoemission, the conduction edges of insulators other than silica lay 0.5 eV too low on silicon, on average, and 0.5 eV too high on germanium. Barriers for holes were 0.7 eV too high on average, and Al₂O₃'s and HfO₂'s on silicon 0.9 to 2.3 eV too high. Nine of the alloy channels weren't compared, SiGe among them. The channel's gap, which the barrier for electrons subtracts, is unchecked, as are the density, the permittivity and the bonds.", "properties": {}}, "caveats": ["The potential feels no long-range field, and it sets where the ions near the interface end up, and so the interface's dipole. Melting eight pairs again in r²SCAN moved their mean barriers by up to 0.7 eV, and the standard errors leave that out.", "A stack has a gap if r²SCAN gives it over 0.3 eV at its one k-point. The others are averaged in, and the mean is unsound if they are the majority.", "By our own rule, a cell is partly crystallised if its cations' strongest Bragg peak is over half a perfect crystal's. Glassy ones have 0.15 to 0.4 of it, and some lie between.", "The hybrid's gaps of these glasses can miss those of real films by about 2 eV either way. Silica's is 9.9 eV against a measured 8.9 (Afanas'ev and Stesmans, 2000)."], "against_photoemission": "This very pair wasn't compared. In the check's Al₂O₃ on InAs, the insulator's conduction edge over the channel's valence edge is 0.26 eV above one group's measured value, and the barrier for holes is 0.80 eV above what follows from that group's gap of the insulator. This design may miss by another amount.", "this_stack": {"electron_barrier_ev": 2.369, "hole_barrier_ev": 3.262, "r2scan_gap_at_one_k_point_ev": 1.263}, "mean_of_all_stacks": {"electron_barrier_ev": 2.671, "hole_barrier_ev": 2.96, "percent_with_a_gap": 100.0}, "partly_crystallised": false, "strongest_bragg_peak_of_the_cations": 0.187, "mean_atom_of_the_channel_faces": {"bonds_to_insulator_anions": 2.188, "bonds_to_insulator_cations": 0.25, "bonds_along_the_face": 0.0, "share_with_under_four_bonds": 0.062}, "largest_force_left_ev_angstrom": 0.311, "quench_ps": 13.8, "structure_from_learned_potential": {"lattice_angstrom": [[12.219, 0.0, 0.0], [0.0, 12.219, 0.0], [0.0, 0.0, 34.204]], "sites_fractional": [["In", 0.0622, 0.0642, 0.4343], ["In", 0.2638, 0.283, 0.4358], ["In", 0.0273, 0.526, 0.4446], ["In", 0.2651, 0.7518, 0.4428], ["In", 0.5341, 0.0306, 0.4389], ["In", 0.7874, 0.2163, 0.4598], ["In", 0.5179, 0.474, 0.4536], ["In", 0.7423, 0.7199, 0.4429], ["As", 0.1245, 0.3919, 0.3934], ["As", 0.3829, 0.1341, 0.4001], ["As", 0.1347, 0.8821, 0.4033], ["As", 0.4042, 0.6267, 0.4052], ["As", 0.6405, 0.3563, 0.4046], ["As", 0.8836, 0.1288, 0.4002], ["As", 0.6351, 0.8732, 0.4026], ["As", 0.8897, 0.6332, 0.3979], ["In", 0.0032, 0.2581, 0.3541], ["In", 0.2582, 0.005, 0.3563], ["In", 0.0072, 0.7605, 0.3554], ["In", 0.2666, 0.5167, 0.3572], ["In", 0.5111, 0.2615, 0.3562], ["In", 0.7545, 0.0002, 0.3565], ["In", 0.5055, 0.7546, 0.3564], ["In", 0.747, 0.4976, 0.3603], ["As", 0.125, 0.125, 0.3126], ["As", 0.375, 0.375, 0.3126], ["As", 0.125, 0.625, 0.3126], ["As", 0.375, 0.875, 0.3126], ["As", 0.625, 0.125, 0.3126], ["As", 0.875, 0.375, 0.3126], ["As", 0.625, 0.625, 0.3126], ["As", 0.875, 0.875, 0.3126], ["In", 0.0, 0.0, 0.2679], ["In", 0.25, 0.25, 0.2679], ["In", 0.0, 0.5, 0.2679], ["In", 0.25, 0.75, 0.2679], ["In", 0.5, 0.0, 0.2679], ["In", 0.75, 0.25, 0.2679], ["In", 0.5, 0.5, 0.2679], ["In", 0.75, 0.75, 0.2679], ["As", 0.125, 0.375, 0.2233], ["As", 0.375, 0.125, 0.2233], ["As", 0.125, 0.875, 0.2233], ["As", 0.375, 0.625, 0.2233], ["As", 0.625, 0.375, 0.2233], ["As", 0.875, 0.125, 0.2233], ["As", 0.625, 0.875, 0.2233], ["As", 0.875, 0.625, 0.2233], ["In", 0.0, 0.25, 0.1786], ["In", 0.25, 0.0, 0.1786], ["In", 0.0, 0.75, 0.1786], ["In", 0.25, 0.5, 0.1786], ["In", 0.5, 0.25, 0.1786], ["In", 0.75, 0.0, 0.1786], ["In", 0.5, 0.75, 0.1786], ["In", 0.75, 0.5, 0.1786], ["As", 0.125, 0.125, 0.134], ["As", 0.375, 0.375, 0.134], ["As", 0.125, 0.625, 0.134], ["As", 0.375, 0.875, 0.134], ["As", 0.625, 0.125, 0.134], ["As", 0.875, 0.375, 0.134], ["As", 0.625, 0.625, 0.134], ["As", 0.875, 0.875, 0.134], ["In", 0.9927, 0.0031, 0.0879], ["In", 0.241, 0.2584, 0.0912], ["In", 0.9902, 0.5115, 0.0912], ["In", 0.2424, 0.7577, 0.0897], ["In", 0.4987, 0.0057, 0.09], ["In", 0.7429, 0.2512, 0.0893], ["In", 0.4951, 0.5095, 0.0889], ["In", 0.7421, 0.7596, 0.0882], ["As", 0.1182, 0.3901, 0.0494], ["As", 0.376, 0.1413, 0.0493], ["As", 0.1133, 0.8732, 0.0443], ["As", 0.3762, 0.6448, 0.0453], ["As", 0.6279, 0.3878, 0.0435], ["As", 0.8485, 0.1123, 0.0446], ["As", 0.615, 0.8852, 0.0415], ["As", 0.8769, 0.6408, 0.0443], ["In", 0.9851, 0.2542, 0.0169], ["In", 0.2359, 0.0228, 0.0116], ["In", 0.0229, 0.7277, 0.9948], ["In", 0.2347, 0.5289, 0.0064], ["In", 0.4734, 0.2907, 0.0055], ["In", 0.7464, 0.9793, 0.9893], ["In", 0.4586, 0.7964, 0.9977], ["In", 0.7571, 0.5145, 0.0016], ["O", 0.342, 0.3418, 0.8834], ["O", 0.9662, 0.862, 0.8727], ["Al", 0.1928, 0.5707, 0.6369], ["Al", 0.7245, 0.852, 0.6947], ["O", 0.5457, 0.0281, 0.6274], ["Nb", 0.4106, 0.9065, 0.5213], ["O", 0.8138, 0.0276, 0.8664], ["Nb", 0.511, 0.8275, 0.8159], ["O", 0.3349, 0.8962, 0.9796], ["O", 0.0738, 0.4701, 0.64], ["O", 0.0952, 0.6856, 0.6396], ["O", 0.7451, 0.5109, 0.5518], ["Nb", 0.4598, 0.2981, 0.7077], ["Nb", 0.6714, 0.5891, 0.8478], ["O", 0.0972, 0.2834, 0.6889], ["O", 0.6972, 0.2248, 0.8371], ["O", 0.7412, 0.338, 0.4961], ["O", 0.9788, 0.7694, 0.9374], ["Al", 0.7765, 0.775, 0.7913], ["Al", 0.282, 0.9387, 0.9338], ["O", 0.5542, 0.9198, 0.8565], ["Nb", 0.0004, 0.7273, 0.6789], ["Nb", 0.0218, 0.2648, 0.8544], ["O", 0.1824, 0.8644, 0.9111], ["O", 0.3803, 0.9979, 0.9026], ["O", 0.9134, 0.3821, 0.7349], ["O", 0.7913, 0.0891, 0.5147], ["Nb", 0.7394, 0.1425, 0.8937], ["O", 0.0944, 0.127, 0.0051], ["O", 0.5736, 0.4798, 0.5104], ["O", 0.3481, 0.4177, 0.46], ["O", 0.0336, 0.8944, 0.6443], ["O", 0.2268, 0.583, 0.8495], ["Al", 0.6262, 0.0901, 0.6662], ["O", 0.7548, 0.5613, 0.7246], ["Al", 0.9225, 0.7281, 0.8918], ["O", 0.9565, 0.5857, 0.6915], ["Al", 0.9296, 0.2577, 0.7619], ["O", 0.9018, 0.5131, 0.4845], ["O", 0.1467, 0.1787, 0.4654], ["Al", 0.4853, 0.1053, 0.5872], ["O", 0.9864, 0.4073, 0.8862], ["O", 0.4902, 0.3683, 0.6623], ["Nb", 0.2931, 0.2884, 0.8354], ["O", 0.7832, 0.7003, 0.8873], ["O", 0.2677, 0.8612, 0.6499], ["O", 0.1275, 0.2438, 0.6141], ["O", 0.7065, 0.1888, 0.6404], ["O", 0.0632, 0.7837, 0.7229], ["O", 0.7732, 0.6176, 0.8029], ["O", 0.1394, 0.4092, 0.485], ["O", 0.5506, 0.1746, 0.6984], ["Nb", 0.8331, 0.5029, 0.7656], ["O", 0.1959, 0.2715, 0.9554], ["Nb", 0.1513, 0.1447, 0.5755], ["O", 0.6696, 0.6167, 0.9655], ["O", 0.6434, 0.7502, 0.8176], ["O", 0.7306, 0.9306, 0.6428], ["O", 0.7924, 0.9265, 0.7986], ["O", 0.304, 0.6423, 0.6059], ["O", 0.6228, 0.358, 0.5897], ["O", 0.8476, 0.4574, 0.9546], ["Al", 0.1636, 0.9558, 0.6443], ["O", 0.7996, 0.197, 0.7603], ["O", 0.0007, 0.0103, 0.9363], ["O", 0.9621, 0.3114, 0.8073], ["O", 0.2193, 0.2185, 0.5364], ["O", 0.6116, 0.1389, 0.5605], ["Al", 0.6552, 0.6656, 0.7194], ["O", 0.1048, 0.1829, 0.8925], ["Nb", 0.666, 0.7312, 0.9318], ["O", 0.5468, 0.9794, 0.5002], ["O", 0.9185, 0.7766, 0.8068], ["O", 0.4322, 0.2468, 0.9498], ["O", 0.9097, 0.3358, 0.6581], ["Nb", 0.7565, 0.4862, 0.4994], ["Al", 0.6904, 0.2334, 0.5891], ["O", 0.6316, 0.1449, 0.4673], ["O", 0.0432, 0.3589, 0.5557], ["O", 0.9807, 0.1008, 0.8267], ["Al", 0.27, 0.6598, 0.809], ["O", 0.1512, 0.3799, 0.8489], ["O", 0.0603, 0.9476, 0.7907], ["O", 0.176, 0.6105, 0.4601], ["O", 0.3172, 0.5779, 0.7692], ["Al", 0.0461, 0.8873, 0.9165], ["Al", 0.2526, 0.5048, 0.4848], ["O", 0.4306, 0.2245, 0.6034], ["O", 0.9688, 0.5576, 0.7844], ["O", 0.7335, 0.778, 0.7418], ["O", 0.6475, 0.874, 0.5713], ["Nb", 0.89, 0.9541, 0.6361], ["O", 0.7431, 0.0793, 0.9417], ["Nb", 0.6279, 0.7493, 0.5408], ["Al", 0.2616, 0.5198, 0.7233], ["Nb", 0.1711, 0.1758, 0.7122], ["Nb", 0.0736, 0.2856, 0.5086], ["O", 0.8662, 0.8207, 0.6754], ["O", 0.2553, 0.855, 0.7541], ["O", 0.2224, 0.0821, 0.7624], ["O", 0.5854, 0.6516, 0.8848], ["O", 0.2075, 0.4785, 0.9223], ["O", 0.318, 0.2296, 0.7085], ["O", 0.4571, 0.4681, 0.5839], ["Al", 0.0069, 0.6652, 0.8144], ["O", 0.2188, 0.0569, 0.9517], ["O", 0.1282, 0.4637, 0.7228], ["O", 0.5456, 0.349, 0.7554], ["Nb", 0.3351, 0.9768, 0.7653], ["O", 0.7382, 0.7389, 0.5038], ["Al", 0.605, 0.894, 0.62], ["O", 0.4048, 0.0306, 0.5547], ["O", 0.3901, 0.7357, 0.8191], ["O", 0.1638, 0.0579, 0.6798], ["O", 0.4902, 0.8086, 0.6215], ["Nb", 0.3145, 0.3398, 0.939], ["Nb", 0.0091, 0.4282, 0.69], ["O", 0.0411, 0.1684, 0.7502], ["O", 0.5848, 0.1219, 0.7763], ["O", 0.3913, 0.1682, 0.8374], ["O", 0.9056, 0.0921, 0.6559], ["Al", 0.3328, 0.5292, 0.5725], ["O", 0.1376, 0.7186, 0.7989], ["O", 0.8878, 0.9832, 0.5835], ["Nb", 0.3461, 0.7877, 0.6127], ["Nb", 0.4675, 0.4934, 0.7713], ["O", 0.7195, 0.2891, 0.9193], ["Al", 0.1094, 0.3833, 0.6005], ["O", 0.3233, 0.8332, 0.5618], ["Al", 0.8525, 0.2199, 0.6394], ["Nb", 0.8343, 0.3829, 0.9086], ["O", 0.3795, 0.4328, 0.7257], ["O", 0.7531, 0.4771, 0.8737], ["O", 0.0099, 0.6317, 0.8665], ["O", 0.1621, 0.202, 0.8193], ["O", 0.3206, 0.8938, 0.4791], ["O", 0.6575, 0.9884, 0.7047], ["Al", 0.6465, 0.0824, 0.5139], ["O", 0.5916, 0.6357, 0.572], ["O", 0.8352, 0.2116, 0.5855], ["O", 0.3605, 0.4285, 0.9834], ["Al", 0.8805, 0.1038, 0.5538], ["O", 0.4952, 0.7735, 0.5145], ["O", 0.9654, 0.246, 0.9565], ["O", 0.5311, 0.7915, 0.9433], ["Al", 0.1162, 0.8318, 0.7675], ["O", 0.8813, 0.2352, 0.8813], ["O", 0.7429, 0.3989, 0.7877], ["O", 0.4225, 0.0228, 0.7255], ["O", 0.228, 0.4621, 0.5978], ["O", 0.9467, 0.2626, 0.4838], ["Al", 0.5621, 0.0198, 0.7419], ["O", 0.0214, 0.13, 0.5443], ["O", 0.6378, 0.7484, 0.6781], ["O", 0.3094, 0.5594, 0.5252], ["Al", 0.0942, 0.0928, 0.7926], ["Nb", 0.9103, 0.9551, 0.8298], ["O", 0.5423, 0.5985, 0.7434], ["O", 0.7535, 0.838, 0.9551], ["Nb", 0.4641, 0.0492, 0.8644], ["O", 0.5823, 0.1187, 0.8872], ["O", 0.5276, 0.8924, 0.767], ["O", 0.2655, 0.5842, 0.6794], ["O", 0.6833, 0.5642, 0.4541], ["Al", 0.5964, 0.4885, 0.5615], ["O", 0.3855, 0.9652, 0.8171], ["Nb", 0.6756, 0.2452, 0.7866], ["O", 0.127, 0.6149, 0.976], ["O", 0.3597, 0.3781, 0.8014], ["Nb", 0.0774, 0.1406, 0.9459], ["Al", 0.4876, 0.3503, 0.6112], ["O", 0.5542, 0.5187, 0.8179], ["Nb", 0.127, 0.5084, 0.8799], ["O", 0.19, 0.0129, 0.5982]]}, "structure_after_r2scan": {"lattice_angstrom": [[12.219, 0.0, 0.0], [0.0, 12.219, 0.0], [0.0, 0.0, 34.204]], "sites_fractional": [["In", 0.0464, 0.0516, 0.4367], ["In", 0.2557, 0.2726, 0.4373], ["In", 0.0225, 0.5195, 0.4455], ["In", 0.2614, 0.7389, 0.4433], ["In", 0.5289, 0.0219, 0.4423], ["In", 0.763, 0.2355, 0.4542], ["In", 0.5099, 0.4686, 0.4547], ["In", 0.7332, 0.716, 0.4472], ["As", 0.1194, 0.3846, 0.3944], ["As", 0.3791, 0.1258, 0.4026], ["As", 0.1311, 0.8753, 0.4048], ["As", 0.3996, 0.6174, 0.4046], ["As", 0.6324, 0.3565, 0.4036], ["As", 0.8755, 0.1256, 0.4012], ["As", 0.6316, 0.8683, 0.4039], ["As", 0.8843, 0.6325, 0.4006], ["In", 0.9979, 0.2511, 0.3549], ["In", 0.2534, 1.0, 0.3573], ["In", 0.003, 0.7559, 0.3565], ["In", 0.2603, 0.5094, 0.3576], ["In", 0.5035, 0.2519, 0.3568], ["In", 0.7513, 0.9961, 0.3571], ["In", 0.5019, 0.7505, 0.3572], ["In", 0.7478, 0.4975, 0.3607], ["As", 0.125, 0.125, 0.3126], ["As", 0.375, 0.375, 0.3126], ["As", 0.125, 0.625, 0.3126], ["As", 0.375, 0.875, 0.3126], ["As", 0.625, 0.125, 0.3126], ["As", 0.875, 0.375, 0.3126], ["As", 0.625, 0.625, 0.3126], ["As", 0.875, 0.875, 0.3126], ["In", 0.0, 0.0, 0.2679], ["In", 0.25, 0.25, 0.2679], ["In", 0.0, 0.5, 0.2679], ["In", 0.25, 0.75, 0.2679], ["In", 0.5, 0.0, 0.2679], ["In", 0.75, 0.25, 0.2679], ["In", 0.5, 0.5, 0.2679], ["In", 0.75, 0.75, 0.2679], ["As", 0.125, 0.375, 0.2233], ["As", 0.375, 0.125, 0.2233], ["As", 0.125, 0.875, 0.2233], ["As", 0.375, 0.625, 0.2233], ["As", 0.625, 0.375, 0.2233], ["As", 0.875, 0.125, 0.2233], ["As", 0.625, 0.875, 0.2233], ["As", 0.875, 0.625, 0.2233], ["In", 0.0, 0.25, 0.1786], ["In", 0.25, 0.0, 0.1786], ["In", 0.0, 0.75, 0.1786], ["In", 0.25, 0.5, 0.1786], ["In", 0.5, 0.25, 0.1786], ["In", 0.75, 0.0, 0.1786], ["In", 0.5, 0.75, 0.1786], ["In", 0.75, 0.5, 0.1786], ["As", 0.125, 0.125, 0.134], ["As", 0.375, 0.375, 0.134], ["As", 0.125, 0.625, 0.134], ["As", 0.375, 0.875, 0.134], ["As", 0.625, 0.125, 0.134], ["As", 0.875, 0.375, 0.134], ["As", 0.625, 0.625, 0.134], ["As", 0.875, 0.875, 0.134], ["In", 0.9928, 0.002, 0.087], ["In", 0.2429, 0.2557, 0.0909], ["In", 0.9938, 0.5074, 0.0904], ["In", 0.2456, 0.753, 0.0889], ["In", 0.5019, 0.0021, 0.0894], ["In", 0.7448, 0.2482, 0.0888], ["In", 0.4984, 0.5052, 0.0886], ["In", 0.7441, 0.7558, 0.0876], ["As", 0.1182, 0.3831, 0.0478], ["As", 0.3752, 0.1345, 0.049], ["As", 0.1106, 0.8647, 0.0444], ["As", 0.3769, 0.635, 0.0446], ["As", 0.6268, 0.3809, 0.0424], ["As", 0.8445, 0.1053, 0.0433], ["As", 0.6168, 0.8786, 0.0403], ["As", 0.876, 0.6332, 0.0431], ["In", 0.9855, 0.2449, 0.0159], ["In", 0.2359, 0.0128, 0.0122], ["In", 0.0234, 0.7167, 0.9941], ["In", 0.2367, 0.518, 0.0048], ["In", 0.4706, 0.2823, 0.005], ["In", 0.752, 0.9627, 0.9865], ["In", 0.4606, 0.785, 0.9971], ["In", 0.759, 0.5032, 0.0001], ["O", 0.3385, 0.319, 0.8822], ["O", 0.9658, 0.8428, 0.8715], ["Al", 0.1886, 0.5421, 0.6356], ["Al", 0.7375, 0.8385, 0.6974], ["O", 0.5576, 0.9798, 0.6319], ["Nb", 0.4284, 0.8659, 0.5227], ["O", 0.8107, 0.005, 0.8629], ["Nb", 0.5062, 0.8032, 0.8166], ["O", 0.3343, 0.8834, 0.9805], ["O", 0.0681, 0.4423, 0.6399], ["O", 0.0905, 0.6558, 0.6367], ["O", 0.7258, 0.5264, 0.5548], ["Nb", 0.4641, 0.2668, 0.7061], ["Nb", 0.6709, 0.5673, 0.8456], ["O", 0.1013, 0.2522, 0.686], ["O", 0.6997, 0.2099, 0.8354], ["O", 0.737, 0.3488, 0.4976], ["O", 0.9747, 0.7488, 0.9359], ["Al", 0.7738, 0.7522, 0.7902], ["Al", 0.2789, 0.9223, 0.9348], ["O", 0.5433, 0.8872, 0.8598], ["Nb", 0.0044, 0.6977, 0.6783], ["Nb", 0.0222, 0.2414, 0.8532], ["O", 0.1796, 0.8477, 0.912], ["O", 0.3786, 0.9841, 0.9046], ["O", 0.9119, 0.3571, 0.7342], ["O", 0.7942, 0.0521, 0.516], ["Nb", 0.7398, 0.1211, 0.89], ["O", 0.0913, 0.1142, 0.0051], ["O", 0.5666, 0.4811, 0.5114], ["O", 0.3433, 0.4066, 0.4603], ["O", 0.0398, 0.8667, 0.6459], ["O", 0.2227, 0.5561, 0.8476], ["Al", 0.6401, 0.0531, 0.667], ["O", 0.7514, 0.5429, 0.7196], ["Al", 0.9199, 0.7083, 0.8899], ["O", 0.9641, 0.5567, 0.6941], ["Al", 0.9286, 0.2315, 0.7607], ["O", 0.8983, 0.5134, 0.4868], ["O", 0.1359, 0.1678, 0.4658], ["Al", 0.4995, 0.0552, 0.592], ["O", 0.9851, 0.3846, 0.8849], ["O", 0.4934, 0.3355, 0.6605], ["Nb", 0.2925, 0.266, 0.8338], ["O", 0.7804, 0.6815, 0.8844], ["O", 0.2671, 0.8303, 0.6456], ["O", 0.1121, 0.217, 0.6117], ["O", 0.7115, 0.1602, 0.6414], ["O", 0.0675, 0.7561, 0.7219], ["O", 0.7684, 0.596, 0.7993], ["O", 0.134, 0.3939, 0.486], ["O", 0.5568, 0.1414, 0.699], ["Nb", 0.8309, 0.4834, 0.761], ["O", 0.1909, 0.2528, 0.9534], ["Nb", 0.1467, 0.122, 0.5725], ["O", 0.671, 0.5992, 0.9622], ["O", 0.6423, 0.7313, 0.8162], ["O", 0.7419, 0.9195, 0.6485], ["O", 0.7935, 0.9038, 0.7951], ["O", 0.3079, 0.6049, 0.6077], ["O", 0.6227, 0.3265, 0.5879], ["O", 0.8448, 0.4354, 0.9536], ["Al", 0.1687, 0.9306, 0.6418], ["O", 0.7978, 0.1723, 0.7587], ["O", 0.9958, 0.9871, 0.9387], ["O", 0.9589, 0.2839, 0.8064], ["O", 0.2183, 0.2032, 0.5371], ["O", 0.619, 0.1016, 0.5634], ["Al", 0.6524, 0.6478, 0.7158], ["O", 0.0973, 0.1543, 0.8915], ["Nb", 0.6617, 0.7135, 0.9287], ["O", 0.5542, 0.9563, 0.5001], ["O", 0.9149, 0.7525, 0.8069], ["O", 0.4281, 0.2298, 0.95], ["O", 0.91, 0.3069, 0.6594], ["Nb", 0.7515, 0.4979, 0.4997], ["Al", 0.6929, 0.2018, 0.5903], ["O", 0.6302, 0.1358, 0.4713], ["O", 0.0283, 0.3397, 0.5549], ["O", 0.9808, 0.0749, 0.8249], ["Al", 0.2678, 0.6319, 0.8073], ["O", 0.1498, 0.3548, 0.8483], ["O", 0.06, 0.9218, 0.7885], ["O", 0.1722, 0.5993, 0.4621], ["O", 0.3156, 0.5496, 0.7676], ["Al", 0.0424, 0.8678, 0.9161], ["Al", 0.2461, 0.4903, 0.4859], ["O", 0.4434, 0.1745, 0.6079], ["O", 0.9643, 0.5348, 0.7828], ["O", 0.7311, 0.7536, 0.7404], ["O", 0.6838, 0.7937, 0.5874], ["Nb", 0.899, 0.9289, 0.6365], ["O", 0.7444, 0.0608, 0.9385], ["Nb", 0.6435, 0.6822, 0.5538], ["Al", 0.2588, 0.4856, 0.7231], ["Nb", 0.1743, 0.147, 0.7111], ["Nb", 0.0583, 0.2706, 0.5069], ["O", 0.871, 0.7908, 0.6758], ["O", 0.2593, 0.8292, 0.7537], ["O", 0.2244, 0.056, 0.7623], ["O", 0.5819, 0.63, 0.8816], ["O", 0.203, 0.4591, 0.9216], ["O", 0.322, 0.2015, 0.7086], ["O", 0.4414, 0.4112, 0.5797], ["Al", 0.0047, 0.6413, 0.813], ["O", 0.2149, 0.0405, 0.9522], ["O", 0.1301, 0.4204, 0.7257], ["O", 0.5479, 0.3263, 0.7524], ["Nb", 0.3389, 0.9506, 0.7651], ["O", 0.7379, 0.6882, 0.5077], ["Al", 0.6144, 0.8357, 0.6314], ["O", 0.4216, 0.9783, 0.5602], ["O", 0.3875, 0.7078, 0.8177], ["O", 0.1726, 0.0282, 0.6793], ["O", 0.485, 0.7803, 0.6185], ["Nb", 0.3106, 0.321, 0.9378], ["Nb", 0.0131, 0.3966, 0.6902], ["O", 0.0416, 0.1434, 0.7488], ["O", 0.5782, 0.1054, 0.7778], ["O", 0.3854, 0.1425, 0.8366], ["O", 0.9177, 0.0666, 0.6564], ["Al", 0.328, 0.495, 0.5724], ["O", 0.1361, 0.6933, 0.7975], ["O", 0.9006, 0.9584, 0.5842], ["Nb", 0.3437, 0.7545, 0.6083], ["Nb", 0.4683, 0.4704, 0.7679], ["O", 0.715, 0.2696, 0.917], ["Al", 0.0979, 0.3571, 0.599], ["O", 0.3183, 0.7926, 0.557], ["Al", 0.8579, 0.1901, 0.6394], ["Nb", 0.831, 0.3608, 0.9075], ["O", 0.3814, 0.405, 0.7232], ["O", 0.7515, 0.4566, 0.8718], ["O", 0.0066, 0.61, 0.865], ["O", 0.1604, 0.1781, 0.8185], ["O", 0.3429, 0.8599, 0.4782], ["O", 0.667, 0.9659, 0.7103], ["Al", 0.6532, 0.0579, 0.5146], ["O", 0.5554, 0.5897, 0.5831], ["O", 0.8381, 0.1829, 0.5859], ["O", 0.357, 0.4116, 0.9822], ["Al", 0.8828, 0.0754, 0.5534], ["O", 0.5227, 0.7456, 0.5248], ["O", 0.9622, 0.2271, 0.9558], ["O", 0.5256, 0.7682, 0.9418], ["Al", 0.1199, 0.8068, 0.7658], ["O", 0.8794, 0.2137, 0.8806], ["O", 0.7419, 0.3802, 0.7838], ["O", 0.4216, 0.9978, 0.7244], ["O", 0.2174, 0.4338, 0.5965], ["O", 0.9322, 0.2585, 0.4811], ["Al", 0.5605, 0.0064, 0.7416], ["O", 0.0183, 0.1116, 0.5395], ["O", 0.6391, 0.7462, 0.6753], ["O", 0.3064, 0.5395, 0.5265], ["Al", 0.0952, 0.0679, 0.7912], ["Nb", 0.9105, 0.9305, 0.8271], ["O", 0.5396, 0.578, 0.7388], ["O", 0.7479, 0.8203, 0.9525], ["Nb", 0.4591, 0.0243, 0.8639], ["O", 0.5835, 0.0931, 0.8825], ["O", 0.5219, 0.8788, 0.7692], ["O", 0.2495, 0.5539, 0.6804], ["O", 0.6794, 0.5526, 0.4519], ["Al", 0.5796, 0.4558, 0.5622], ["O", 0.3795, 0.9377, 0.8188], ["Nb", 0.6757, 0.2257, 0.7848], ["O", 0.1296, 0.6067, 0.9751], ["O", 0.363, 0.3535, 0.7998], ["Nb", 0.0724, 0.1197, 0.946], ["Al", 0.4866, 0.306, 0.6099], ["O", 0.5537, 0.497, 0.8143], ["Nb", 0.1225, 0.4852, 0.879], ["O", 0.1886, 0.9915, 0.5962]]}, "definitions": "The barrier for holes is the channel's valence edge less the insulator's, and that for electrons is the insulator's conduction edge less the channel's. By our own rule, the glass's valence edge passes over one filled level for every 20 anions, which in oxides usually puts it 0.2 to 0.7 eV under the highest, and with nitrogen can put it further. Its conduction edge passes over up to as many empty levels that are spread over fewer than ten atoms.", "run_times": ["r²SCAN and HSE06 on the channel's crystal in our DFT code (8 atoms): 52 s on 16 vCPUs (AMD EPYC).", "melt, quench and vibrations of the glass with PET-MAD, 6 runs (108 atoms): 1,263 to 2,820 s each on 4 vCPUs (AMD EPYC, Intel Xeon).", "r²SCAN relaxation of the glass in our DFT code, 6 runs (108 atoms): 169 to 514 s each on 16 vCPUs (AMD EPYC, Intel Xeon).", "levels of the glass in our DFT code, once with HSE06 and twice with dielectric-dependent PBE0, 6 runs (108 atoms): 266 to 486 s each on 16 vCPUs (AMD EPYC, Intel Xeon).", "melt and quench of the insulator on the channel with PET-MAD, 10 runs (262 atoms): 832 to 2,066 s each on 16 vCPUs (AMD EPYC).", "r²SCAN relaxation of the stack in our DFT code, 10 runs (262 atoms): 267 to 650 s each on 16 vCPUs (AMD EPYC, Intel Xeon)."]}